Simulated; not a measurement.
{"material": "amorphous SiO₂/largely crystalline HfO₂ with an oxide layer of 75% Mg and 25% La", "family": "dipole layers between amorphous silica and largely crystalline hafnia", "design": {"dopant": "La", "codopant": "Mg", "share": 75}, "added_cations_1e14_per_cm2": {"La": 1.81, "Mg": 5.44}, "method": "Learned potentials made this structure. NEP89 quenched the two films, and PET-MAD relaxed them, and then, with every mass set to 25 u, melted the middle of the stack at 5000 K, held it at 3200 K for 4.5 ps, cooled it to 1400 K in 9 ps and then to 100 K, and relaxed it. r²SCAN at 500 eV (PAW, Γ point, dipole correction) then relaxed it for up to 12 steps, towards 0.12 eV/Å. Atoms tagged 0 stayed where the potentials put them, and those tagged 2 moved as one body. The undoped stacks' and crystalline oxides' values were calculated beforehand in the DFT code, with the same PAW files. A threshold shift is the vacuum step of a blank, which is the same stack with a layer of HfO₂, less this stack's.", "check_against_measurements": "This method missed its check: for six elements, differences between mean shifts were 0.32 V off, where 0.25 was allowed and predicting no change gives 0.44. That supports a large change's direction, and not its size. The other quantities are unchecked.", "limits": "There is no silicon channel, gate metal or fixed charge, and the layer was put at the interface by hand. The potentials have no explicit long-range electrostatics. PET-MAD's energies favour large dipoles more than r²SCAN's do, so it probably exaggerates differences between layers. The slab's free faces can set its gap. The melt's height is fixed by an assumed volume for each oxide, which the added thickness mostly repeats.", "note": "This is one small glass. Its step scatters from glass to glass by 0.6 to 1.2 V, depending on the layer, so only the mean of many is a prediction. A state's shares are as the DFT code divides it among the atoms, and another division would give other shares.", "zero_of_the_shifts": "The blank only adds HfO₂ to HfO₂, which should shift nothing, yet its vacuum step lies 0.26 ± 0.05 V from that of the stack with no layer, for an unknown cause. So the zero of these shifts is unsure by about that much, and those from the blank were mostly more negative than the measured ones.", "threshold_shift_of_all_cells_V": {"mean": -0.414, "standard_error": 0.083, "cells": 127, "mean_from_the_stack_with_no_layer": -0.152}, "r2SCAN": {"vacuum_step_hafnia_less_silica_eV": -1.392, "slab_gap_eV": 3.564, "highest_filled_state_shares": {"O": 0.95, "Si": 0.03, "Hf": 0.0, "Mg": 0.02, "La": 0.0}, "lowest_empty_state_shares": {"O": 0.39, "Si": 0.0, "Hf": 0.4, "Mg": 0.01, "La": 0.2}, "threshold_shift_V": -0.253, "largest_force_left_eV_per_angstrom": 0.103, "dopants": {"La": {"effective_coordination_number": 5.6, "oxygen_bond_angstrom": 2.456, "share_of_its_oxygens_on_Si": 0.38, "share_of_its_oxygens_on_Hf": 0.62}, "Mg": {"effective_coordination_number": 4.29, "oxygen_bond_angstrom": 2.016, "share_of_its_oxygens_on_Si": 0.57, "share_of_its_oxygens_on_Hf": 0.62}}, "Si_O_Si_bridges": 41, "oxygens_on_one_Si": 14, "O_O_bonds": 0}, "structure_from_the_learned_potentials": {"cell_angstrom": [10.5, 10.5, 28.0], "elements": "O O O O O O Si Si Si O O O Si O Si Si Si Si O O O O O Si O O O Si O O Si O O O Si O O O Si O O Si O O O O O Si Si O Si O O O O O Si O O Si O Si O Si Si Si O O Si O O O O Hf Hf O Hf Hf O O Hf O O O Hf O O O O O O O Hf O Hf O O O O O Hf Hf O O O Hf Hf Hf O Hf O Hf O O O Hf O Hf O O O O O Hf O O O O O Hf O O Hf O Hf O O O Hf O O Hf Hf O O O O Mg O O La O O Mg O Mg Mg O La Mg Mg", "tags": "11001100000011010001100001110101101101101100000100001011100001010101011112222112122221212122212121222122211211112112121221211112221211111111221211111111111111111", "positions_angstrom": [[0.979, 6.962, 14.647], [3.225, 5.178, 10.606], [2.245, 6.961, 5.823], [9.739, 0.756, 5.036], [1.498, 1.23, 11.067], [9.121, 5.947, 14.403], [4.377, 3.445, 6.604], [8.325, 4.834, 6.385], [2.793, 5.748, 6.752], [3.972, 4.904, 5.972], [1.731, 2.239, 8.675], [9.006, 8.667, 5.364], [5.311, 9.979, 13.598], [3.615, 0.398, 9.501], [6.05, 4.673, 8.613], [7.4, 9.958, 11.354], [5.438, 9.182, 6.441], [8.047, 7.608, 6.161], [8.058, 1.578, 6.807], [6.606, 3.594, 12.242], [2.954, 2.239, 14.85], [2.16, 9.079, 7.574], [0.265, 2.458, 6.613], [9.608, 6.411, 8.396], [4.755, 3.789, 8.165], [7.135, 4.057, 9.708], [3.498, 7.779, 10.4], [2.0, 0.891, 9.586], [3.973, 8.956, 5.766], [7.801, 5.768, 11.76], [6.451, 1.424, 6.685], [9.173, 3.484, 11.532], [5.484, 2.619, 14.337], [10.213, 9.863, 7.244], [8.691, 7.034, 11.283], [3.624, 3.244, 12.461], [1.187, 9.284, 5.166], [5.436, 5.984, 9.363], [6.632, 3.658, 13.863], [9.506, 5.06, 7.498], [9.415, 6.379, 9.978], [4.042, 2.246, 13.652], [5.422, 9.258, 8.084], [1.712, 4.614, 7.223], [3.032, 2.526, 6.491], [6.487, 8.022, 6.034], [5.645, 2.652, 5.973], [3.837, 6.397, 9.657], [9.346, 2.083, 5.947], [3.34, 6.514, 8.064], [2.411, 8.58, 6.038], [6.914, 4.845, 7.232], [4.611, 8.646, 13.03], [8.411, 7.38, 7.77], [1.01, 9.966, 9.467], [7.806, 8.366, 11.096], [2.896, 4.732, 12.175], [0.404, 7.352, 8.167], [8.251, 6.157, 5.448], [1.647, 2.975, 7.246], [6.047, 0.08, 5.881], [10.035, 7.226, 13.96], [5.942, 1.275, 8.218], [7.726, 4.186, 11.231], [10.173, 9.781, 5.623], [5.223, 0.058, 9.072], [8.738, 3.546, 5.463], [6.056, 10.288, 10.439], [0.667, 8.96, 8.188], [6.298, 5.147, 14.457], [9.901, 7.394, 12.352], [8.14, 3.273, 14.353], [1.219, 6.894, 17.979], [2.015, 4.4, 21.431], [9.012, 4.394, 21.437], [0.263, 0.259, 21.14], [0.268, 6.984, 22.532], [7.246, 0.229, 18.627], [5.812, 1.788, 18.515], [7.266, 5.509, 21.152], [3.989, 0.764, 18.795], [7.266, 0.26, 21.146], [5.518, 5.84, 22.964], [0.248, 2.981, 20.948], [3.764, 1.731, 22.532], [5.557, 9.859, 19.36], [2.013, 0.591, 22.949], [6.752, 7.658, 15.095], [5.512, 3.028, 22.917], [2.119, 10.118, 19.306], [2.023, 8.284, 22.896], [3.782, 8.233, 20.944], [0.259, 1.732, 22.531], [8.832, 9.614, 19.29], [3.773, 6.986, 22.532], [2.677, 2.085, 18.021], [9.019, 8.281, 22.909], [3.625, 5.776, 13.214], [2.019, 5.844, 22.955], [2.007, 3.03, 22.898], [5.518, 9.646, 21.428], [7.987, 7.706, 18.722], [9.015, 0.586, 22.957], [3.768, 0.26, 21.138], [5.523, 8.282, 22.907], [7.16, 3.456, 18.663], [5.322, 8.318, 16.592], [5.518, 4.395, 21.44], [8.639, 0.407, 11.162], [3.652, 5.304, 18.414], [1.964, 4.73, 19.342], [2.386, 8.582, 18.052], [5.51, 0.586, 22.955], [0.501, 1.372, 16.544], [3.928, 7.241, 18.172], [7.262, 1.732, 22.539], [5.42, 4.493, 19.129], [9.014, 9.645, 21.43], [4.283, 0.685, 13.097], [9.021, 5.838, 22.961], [3.772, 2.981, 20.951], [1.253, 10.115, 13.576], [3.77, 5.508, 21.147], [0.265, 10.301, 15.178], [6.844, 10.063, 12.942], [8.924, 4.131, 19.372], [4.095, 7.319, 15.502], [9.006, 3.029, 22.915], [7.26, 2.979, 20.954], [2.017, 9.65, 21.424], [8.456, 1.793, 18.022], [0.265, 5.506, 21.146], [7.606, 5.993, 15.848], [1.109, 9.173, 16.634], [0.025, 5.424, 18.765], [0.164, 3.751, 17.518], [3.905, 9.822, 17.375], [7.25, 9.372, 17.216], [1.834, 3.026, 16.255], [5.623, 9.968, 15.181], [0.262, 8.231, 20.946], [7.271, 6.986, 22.539], [9.166, 2.606, 15.986], [7.272, 8.23, 20.949], [9.11, 6.712, 17.176], [9.521, 8.57, 14.813], [8.904, 0.699, 15.23], [7.664, 9.58, 15.05], [1.345, 4.648, 12.557], [0.234, 3.371, 14.963], [0.356, 1.603, 18.899], [7.68, 4.083, 16.838], [6.535, 6.82, 17.567], [10.028, 1.682, 11.226], [2.938, 4.762, 16.594], [0.192, 7.476, 16.409], [10.104, 4.231, 13.284], [9.16, 6.607, 19.683], [2.658, 9.336, 11.867], [5.18, 6.842, 13.827], [2.711, 6.082, 14.909]]}, "structure_after_r2SCAN": {"cell_angstrom": [10.5, 10.5, 28.0], "elements": "O O O O O O Si Si Si O O O Si O Si Si Si Si O O O O O Si O O O Si O O Si O O O Si O O O Si O O Si O O O O O Si Si O Si O O O O O Si O O Si O Si O Si Si Si O O Si O O O O Hf Hf O Hf Hf O O Hf O O O Hf O O O O O O O Hf O Hf O O O O O Hf Hf O O O Hf Hf Hf O Hf O Hf O O O Hf O Hf O O O O O Hf O O O O O Hf O O Hf O Hf O O O Hf O O Hf Hf O O O O Mg O O La O O Mg O Mg Mg O La Mg Mg", "tags": "11001100000011010001100001110101101101101100000100001011100001010101011112222112122221212122212121222122211211112112121221211112221211111111221211111111111111111", "positions_angstrom": [[0.926, 6.728, 14.488], [3.195, 5.028, 10.451], [2.245, 6.961, 5.823], [9.739, 0.756, 5.036], [1.477, 1.226, 11.058], [9.077, 5.718, 14.211], [4.377, 3.445, 6.604], [8.325, 4.834, 6.385], [2.793, 5.748, 6.752], [3.972, 4.904, 5.972], [1.731, 2.239, 8.675], [9.006, 8.667, 5.364], [5.273, 9.797, 13.439], [3.601, 0.391, 9.477], [6.05, 4.673, 8.613], [7.377, 9.856, 11.265], [5.438, 9.182, 6.441], [8.047, 7.608, 6.161], [8.058, 1.578, 6.807], [6.532, 3.434, 12.084], [2.847, 2.006, 14.598], [2.16, 9.079, 7.574], [0.265, 2.458, 6.613], [9.608, 6.411, 8.396], [4.755, 3.789, 8.165], [7.144, 3.993, 9.626], [3.429, 7.652, 10.396], [1.999, 0.901, 9.587], [3.973, 8.956, 5.766], [7.71, 5.666, 11.681], [6.451, 1.424, 6.685], [9.132, 3.389, 11.443], [5.377, 2.435, 14.175], [10.213, 9.863, 7.244], [8.598, 6.933, 11.21], [3.583, 3.039, 12.232], [1.187, 9.284, 5.166], [5.441, 5.966, 9.384], [6.544, 3.447, 13.702], [9.506, 5.06, 7.498], [9.389, 6.287, 9.954], [3.967, 2.051, 13.44], [5.422, 9.258, 8.084], [1.712, 4.614, 7.223], [3.032, 2.526, 6.491], [6.487, 8.022, 6.034], [5.645, 2.652, 5.973], [3.822, 6.31, 9.628], [9.346, 2.083, 5.947], [3.34, 6.514, 8.064], [2.411, 8.58, 6.038], [6.914, 4.845, 7.232], [4.585, 8.474, 12.86], [8.411, 7.38, 7.77], [1.011, 9.957, 9.468], [7.731, 8.262, 10.963], [2.87, 4.539, 11.998], [0.404, 7.352, 8.167], [8.251, 6.157, 5.448], [1.647, 2.975, 7.246], [6.047, 0.08, 5.881], [9.98, 7.02, 13.827], [5.942, 1.275, 8.218], [7.686, 4.082, 11.154], [10.173, 9.781, 5.623], [5.206, 0.062, 9.055], [8.738, 3.546, 5.463], [6.026, 10.259, 10.414], [0.667, 8.96, 8.188], [6.224, 4.931, 14.303], [9.814, 7.301, 12.25], [8.039, 3.027, 14.172], [1.176, 6.643, 17.774], [1.942, 4.137, 21.155], [8.94, 4.13, 21.161], [0.191, -0.005, 20.864], [0.196, 6.72, 22.257], [7.18, -0.022, 18.377], [5.737, 1.526, 18.26], [7.194, 5.246, 20.877], [3.921, 0.526, 18.537], [7.194, -0.004, 20.87], [5.445, 5.576, 22.688], [0.175, 2.717, 20.673], [3.692, 1.467, 22.256], [5.489, 9.591, 19.084], [1.941, 0.327, 22.674], [6.69, 7.446, 14.872], [5.439, 2.765, 22.641], [2.05, 9.88, 19.056], [1.951, 8.02, 22.62], [3.71, 7.969, 20.668], [0.187, 1.468, 22.256], [8.779, 9.363, 19.027], [3.701, 6.722, 22.256], [2.608, 1.832, 17.764], [8.946, 8.017, 22.634], [3.625, 5.544, 13.045], [1.947, 5.58, 22.68], [1.934, 2.767, 22.623], [5.446, 9.382, 21.152], [7.93, 7.452, 18.491], [8.942, 0.322, 22.681], [3.695, -0.004, 20.862], [5.451, 8.018, 22.631], [7.084, 3.199, 18.403], [5.249, 8.097, 16.386], [5.445, 4.131, 21.164], [8.631, 0.282, 11.074], [3.579, 5.058, 18.182], [1.893, 4.457, 19.081], [2.339, 8.333, 17.828], [5.437, 0.322, 22.679], [0.447, 1.148, 16.309], [3.883, 6.984, 17.941], [7.19, 1.468, 22.263], [5.347, 4.239, 18.867], [8.942, 9.381, 21.154], [4.256, 0.498, 12.901], [8.949, 5.575, 22.685], [3.7, 2.718, 20.675], [1.115, 9.898, 13.392], [3.698, 5.244, 20.872], [0.172, 10.066, 15.009], [6.828, 9.903, 12.849], [8.846, 3.882, 19.108], [4.021, 7.127, 15.285], [8.933, 2.765, 22.639], [7.188, 2.715, 20.678], [1.944, 9.386, 21.148], [8.38, 1.544, 17.778], [0.192, 5.243, 20.871], [7.537, 5.777, 15.643], [1.045, 8.955, 16.458], [-0.055, 5.174, 18.514], [0.096, 3.509, 17.272], [3.824, 9.58, 17.135], [7.203, 9.127, 16.973], [1.769, 2.802, 16.023], [5.542, 9.778, 15.024], [0.19, 7.968, 20.671], [7.198, 6.722, 22.263], [9.093, 2.388, 15.768], [7.2, 7.966, 20.673], [9.069, 6.448, 16.975], [9.456, 8.323, 14.72], [8.829, 0.471, 15.042], [7.591, 9.369, 14.882], [1.323, 4.49, 12.385], [0.165, 3.136, 14.736], [0.288, 1.328, 18.635], [7.618, 3.863, 16.613], [6.479, 6.584, 17.333], [9.997, 1.581, 11.167], [2.888, 4.525, 16.359], [0.134, 7.262, 16.244], [10.094, 4.106, 13.122], [9.083, 6.354, 19.466], [2.599, 9.245, 11.75], [5.143, 6.656, 13.618], [2.67, 5.853, 14.711]]}, "run_times": ["melt and quench of 2 cells with the learned potential PET-MAD, 64 runs (161 atoms): 1,964 to 5,217 s each on 4 vCPUs (AMD EPYC, Intel Xeon).", "r²SCAN relaxation, 127 runs (161 atoms): 102 to 968 s each on 16 vCPUs (AMD EPYC, Intel Xeon).", "HSE06 single point, 4 runs (161 atoms): 380 to 702 s each on 16 vCPUs (AMD EPYC, Intel Xeon)."]}